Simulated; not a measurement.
{"material": "amorphous Y₀.₈Si₀.₂O₁.₆ on monolayer MoSe₂", "family": "amorphous insulators on monolayer channels", "design": {"channel": "MoSe2", "host": "Y", "guest": "Si", "share": 0.2, "nitrogen": 0}, "what": "one periodic stack of amorphous Y₀.₈Si₀.₂O₁.₆ and monolayer MoSe₂, with two interfaces", "formula": "Mo12Y36H8O76Se24Si9", "method": "A stack is periodic, with one perfect trigonal prismatic sheet of 12 formula units between the two faces of a film of the insulator. The film was melted and quenched alone by the learned potential PET-MAD, with every mass set to 25 u, and four hydrogens on each face, which extra anions balance (two H₂O in an oxide). Restraints kept it within 21 Å, the anions apart, and each hydrogen on an anion near its face. That potential, with D3's dispersion, laid the sheet on the film and set the stack's height. Then r²SCAN+rVV10 relaxed its atoms for up to about eight steps at Γ, and r²SCAN at one other k-point lined up the sheet and the film's middle by the potentials at their atoms. The insulator's edges are medians over 6 cells of the glass alone, which PET-MAD quenched and r²SCAN relaxed. They are from PBE0 with 1/ε∞ of exact exchange, in one snapshot of PET-MAD's zero-point and 300 K vibrations. The sheet is cut from the 2H crystal, as r²SCAN+rVV10 relaxes that. Its edges are the free sheet's in HSE06, each moved as spin–orbit coupling moves r²SCAN's. The code is our DFT code, but for the crystal, the spin–orbit shifts and the glass's ε∞, which are VASP's.", "check_against_measurements": {"summary": "This method failed its check, against 20 barriers for holes by photoemission on MoS₂ and WS₂ of one or more layers. A change of insulator was 1.31 eV off (root mean square), where 0.5 was allowed and predicting no change gives 1.28. The values were 1.0 eV off, and the worst, one each of TiO₂ and ZnO, 2.5 eV. Three changes of channel on silica were 0.95 eV off, against 0.57. Six conduction edges by internal photoemission were from 0.4 eV too low to 1.4 eV too high. These figures are from before hydrogen was tethered to the anions in the melt. The channel's gap, which the barrier for electrons subtracts, is unchecked, as are the density, the permittivity and the bonds.", "properties": {}}, "caveats": ["The barriers rest on the dipoles of the film's faces, which the potential and the assumed amount of hydrogen set, and the standard errors leave that out. The potential feels no long-range field, and nothing keeps a film unpolarised. So a stack's barriers are for the film's middle, between faces whose own can differ by 2 eV. An insulator that is grown on a sheet may meet it quite differently, and its screening of the sheet's gap isn't included.", "A stack has a gap if r²SCAN gives it over 0.3 eV at its one k-point. The others are averaged in, and the mean is unsound if they are the majority.", "By our own rule, a cell is partly crystallised if its cations' strongest Bragg peak is over half a perfect crystal's. Glassy ones have 0.15 to 0.4 of it, and some lie between.", "The hybrid's gaps of these glasses can miss those of real films by about 2 eV either way. Silica's is 9.9 eV against a measured 8.9 (Afanas'ev and Stesmans, 2000).", "The quick quench leaves defects in some films, such as molecules of water, or silicon with under four anions."], "this_stack": {"electron_barrier_ev": 2.701, "hole_barrier_ev": 1.771, "r2scan_gap_at_one_k_point_ev": 1.87}, "mean_of_all_stacks": {"electron_barrier_ev": 2.972, "hole_barrier_ev": 1.5, "percent_with_a_gap": 100.0}, "partly_crystallised": false, "strongest_bragg_peak_of_the_cations": 0.256, "closest_pair_across_without_hydrogen": {"atoms": "Se–O", "angstrom": 2.8}, "hydrogens_on_no_anion": 0, "oxygens_with_two_or_more_hydrogens": 0, "silicons_with_under_four_anions": 0, "quench_ps": 14.7, "structure_from_learned_potential": {"lattice_angstrom": [[11.46, 0.0, 0.0], [-5.73, 9.924, 0.0], [0.0, 0.0, 24.118]], "sites_fractional": [["Mo", 0.1749, 0.6633, 0.0552], ["Se", 0.8399, 0.3329, 0.9891], ["Se", 0.8409, 0.3318, 0.1248], ["Mo", 0.3408, 0.9966, 0.0545], ["Se", 0.008, 0.6634, 0.9862], ["Se", 0.0097, 0.6654, 0.1233], ["Mo", 0.1742, 0.1643, 0.0534], ["Se", 0.841, 0.8308, 0.9852], ["Se", 0.8402, 0.8289, 0.1219], ["Mo", 0.3392, 0.4949, 0.0547], ["Se", 0.0049, 0.1635, 0.9861], ["Se", 0.0075, 0.1625, 0.1232], ["Mo", 0.5056, 0.8292, 0.0564], ["Se", 0.1728, 0.4958, 0.9863], ["Se", 0.1742, 0.4962, 0.1242], ["Mo", 0.5055, 0.329, 0.0538], ["Se", 0.1743, 0.9965, 0.9853], ["Se", 0.1748, 0.9996, 0.1214], ["Mo", 0.6737, 0.6628, 0.0535], ["Se", 0.3405, 0.3309, 0.9849], ["Se", 0.3393, 0.3282, 0.1228], ["Mo", 0.8395, 0.9961, 0.0547], ["Se", 0.5057, 0.664, 0.9864], ["Se", 0.5073, 0.6611, 0.1231], ["Mo", 0.6726, 0.1629, 0.0562], ["Se", 0.3412, 0.8291, 0.9866], ["Se", 0.3391, 0.8305, 0.1245], ["Mo", 0.8414, 0.4996, 0.0559], ["Se", 0.5085, 0.1622, 0.9861], ["Se", 0.5052, 0.1639, 0.1237], ["Mo", 0.0084, 0.8307, 0.0542], ["Se", 0.6753, 0.4965, 0.9853], ["Se", 0.6707, 0.4955, 0.1223], ["Mo", 0.0078, 0.3307, 0.0557], ["Se", 0.6703, 0.9943, 0.9881], ["Se", 0.6741, 0.9964, 0.1245], ["Y", 0.1075, 0.4345, 0.8055], ["O", 0.0704, 0.9407, 0.6201], ["Y", 0.3049, 0.5066, 0.6846], ["Y", 0.9354, 0.1563, 0.7215], ["O", 0.2731, 0.6665, 0.8139], ["O", 0.2048, 0.3203, 0.8433], ["O", 0.0205, 0.4116, 0.4367], ["O", 0.4629, 0.3829, 0.3493], ["O", 0.8441, 0.8894, 0.2475], ["Y", 0.7335, 0.9667, 0.4489], ["Si", 0.0571, 0.512, 0.4903], ["O", 0.1741, 0.4899, 0.5208], ["O", 0.1451, 0.336, 0.732], ["O", 0.887, 0.5028, 0.6579], ["Y", 0.9331, 0.984, 0.5652], ["Y", 0.8968, 0.865, 0.781], ["O", 0.3222, 0.5641, 0.322], ["Y", 0.771, 0.2594, 0.4608], ["O", 0.4853, 0.6268, 0.623], ["O", 0.3137, 0.9785, 0.4839], ["O", 0.0873, 0.9554, 0.504], ["Y", 0.5996, 0.1444, 0.3341], ["Y", 0.4906, 0.3455, 0.4735], ["Y", 0.486, 0.0249, 0.555], ["Y", 0.7834, 0.3291, 0.836], ["O", 0.3527, 0.1337, 0.7206], ["O", 0.1158, 0.6737, 0.2849], ["Y", 0.7635, 0.6622, 0.4976], ["O", 0.6022, 0.9587, 0.6191], ["O", 0.3047, 0.8653, 0.7512], ["O", 0.5148, 0.7569, 0.4417], ["O", 0.4188, 0.7129, 0.7203], ["Si", 0.5141, 0.3501, 0.2888], ["Y", 0.7608, 0.4284, 0.58], ["O", 0.4168, 0.4361, 0.7379], ["Si", 0.9892, 0.9198, 0.2683], ["O", 0.825, 0.6201, 0.2315], ["O", 0.915, 0.5211, 0.3577], ["O", 0.9776, 0.5092, 0.8396], ["O", 0.712, 0.087, 0.271], ["O", 0.7825, 0.8562, 0.5057], ["O", 0.4636, 0.2271, 0.5482], ["O", 0.5389, 0.5247, 0.539], ["Y", 0.0663, 0.7287, 0.3784], ["O", 0.8938, 0.6649, 0.565], ["O", 0.3407, 0.4575, 0.4528], ["O", 0.0237, 0.8236, 0.8454], ["O", 0.1763, 0.9648, 0.3939], ["O", 0.0756, 0.8716, 0.2299], ["Y", 0.2788, 0.1603, 0.5925], ["O", 0.7743, 0.9581, 0.7441], ["O", 0.3136, 0.9828, 0.6068], ["Si", 0.8313, 0.7909, 0.364], ["O", 0.8683, 0.7181, 0.4142], ["O", 0.1075, 0.4718, 0.6373], ["O", 0.4519, 0.9395, 0.3485], ["Si", 0.3814, 0.7814, 0.7717], ["O", 0.7342, 0.6905, 0.7256], ["Y", 0.1435, 0.8074, 0.5544], ["Y", 0.888, 0.7249, 0.6525], ["Y", 0.1347, 0.2851, 0.463], ["O", 0.6338, 0.4943, 0.6341], ["O", 0.7856, 0.1718, 0.8938], ["Y", 0.5194, 0.108, 0.753], ["Y", 0.397, 0.8658, 0.4357], ["O", 0.7941, 0.838, 0.6253], ["O", 0.0148, 0.7811, 0.732], ["Y", 0.6595, 0.6765, 0.2431], ["O", 0.6689, 0.37, 0.2971], ["O", 0.6915, 0.6726, 0.3354], ["Y", 0.9061, 0.1342, 0.3182], ["O", 0.5657, 0.1426, 0.8429], ["Y", 0.4042, 0.6309, 0.5173], ["O", 0.8124, 0.8994, 0.8541], ["Si", 0.5078, 0.501, 0.6049], ["O", 0.0803, 0.6602, 0.4791], ["O", 0.5387, 0.7842, 0.2598], ["O", 0.0905, 0.5611, 0.7316], ["O", 0.4142, 0.1866, 0.2888], ["O", 0.1198, 0.7142, 0.6398], ["O", 0.3613, 0.796, 0.529], ["O", 0.2375, 0.6992, 0.3858], ["O", 0.8713, 0.1345, 0.6306], ["O", 0.6523, 0.3329, 0.7701], ["O", 0.9017, 0.1571, 0.497], ["O", 0.6922, 0.1435, 0.6979], ["Y", 0.0096, 0.3076, 0.5769], ["O", 0.0738, 0.0747, 0.289], ["Y", 0.2466, 0.1703, 0.3471], ["Y", 0.4713, 0.5795, 0.3831], ["O", 0.7205, 0.4307, 0.4909], ["O", 0.1244, 0.2058, 0.5569], ["Y", 0.7253, 0.0059, 0.8297], ["O", 0.3628, 0.3732, 0.6227], ["O", 0.111, 0.2587, 0.3715], ["O", 0.5994, 0.0443, 0.4765], ["O", 0.5195, 0.905, 0.7962], ["O", 0.2668, 0.1811, 0.4481], ["O", 0.6071, 0.2677, 0.4079], ["Y", 0.2014, 0.9259, 0.6883], ["O", 0.0579, 0.0627, 0.7454], ["Y", 0.0941, 0.7071, 0.7989], ["Si", 0.2069, 0.0176, 0.458], ["Y", 0.9097, 0.4937, 0.2687], ["O", 0.9286, 0.4208, 0.532], ["O", 0.8949, 0.2444, 0.7937], ["Y", 0.6142, 0.4739, 0.7271], ["Y", 0.3393, 0.7537, 0.2993], ["O", 0.9592, 0.8199, 0.3232], ["O", 0.5224, 0.4579, 0.2446], ["Si", 0.7143, 0.1115, 0.6351], ["Y", 0.7136, 0.4809, 0.3807], ["Y", 0.1168, 0.4629, 0.3522], ["O", 0.7749, 0.1478, 0.3832], ["Y", 0.6375, 0.8131, 0.6794], ["O", 0.7045, 0.209, 0.5879], ["O", 0.9725, 0.3447, 0.2888], ["Si", 0.0485, 0.562, 0.6673], ["O", 0.8315, 0.929, 0.3753], ["Y", 0.253, 0.2363, 0.7662], ["O", 0.6084, 0.5462, 0.4351], ["H", 0.7161, 0.0954, 0.2313], ["H", 0.0974, 0.8077, 0.2483], ["H", 0.9035, 0.7008, 0.2179], ["H", 0.6037, 0.8803, 0.2622], ["H", 0.5251, 0.0736, 0.8707], ["H", 0.8733, 0.1912, 0.9064], ["H", 0.2324, 0.3222, 0.8811], ["H", 0.9963, 0.8364, 0.8814]]}, "structure_after_r2scan": {"lattice_angstrom": [[11.46, 0.0, 0.0], [-5.73, 9.924, 0.0], [0.0, 0.0, 24.118]], "sites_fractional": [["Mo", 0.1764, 0.6628, 0.0542], ["Se", 0.8414, 0.3333, 0.9876], ["Se", 0.8428, 0.3318, 0.1245], ["Mo", 0.343, 0.9967, 0.0539], ["Se", 0.0096, 0.6629, 0.9851], ["Se", 0.0116, 0.6651, 0.123], ["Mo", 0.1759, 0.1639, 0.0529], ["Se", 0.8429, 0.8297, 0.9842], ["Se", 0.8429, 0.8288, 0.1216], ["Mo", 0.342, 0.4953, 0.0541], ["Se", 0.0076, 0.1634, 0.9852], ["Se", 0.0091, 0.162, 0.1229], ["Mo", 0.5085, 0.8289, 0.0555], ["Se", 0.175, 0.4955, 0.9852], ["Se", 0.1763, 0.4962, 0.1235], ["Mo", 0.5081, 0.3288, 0.0532], ["Se", 0.177, 0.9969, 0.9842], ["Se", 0.1774, 0.9995, 0.1216], ["Mo", 0.6759, 0.6623, 0.0531], ["Se", 0.3426, 0.3306, 0.9843], ["Se", 0.3416, 0.328, 0.1228], ["Mo", 0.8415, 0.9954, 0.0537], ["Se", 0.5085, 0.6636, 0.9853], ["Se", 0.5094, 0.6611, 0.1231], ["Mo", 0.6755, 0.1632, 0.0552], ["Se", 0.3433, 0.8293, 0.9855], ["Se", 0.3415, 0.83, 0.1238], ["Mo", 0.8428, 0.4991, 0.0552], ["Se", 0.5105, 0.1622, 0.9852], ["Se", 0.508, 0.1635, 0.1234], ["Mo", 0.0105, 0.8306, 0.0535], ["Se", 0.6767, 0.4961, 0.9845], ["Se", 0.6725, 0.4943, 0.1223], ["Mo", 0.0088, 0.3303, 0.0548], ["Se", 0.6725, 0.9944, 0.9864], ["Se", 0.6765, 0.996, 0.1238], ["Y", 0.1098, 0.4358, 0.8046], ["O", 0.0679, 0.9373, 0.6199], ["Y", 0.3033, 0.5047, 0.6832], ["Y", 0.9392, 0.1561, 0.7212], ["O", 0.2739, 0.6657, 0.8142], ["O", 0.207, 0.322, 0.8431], ["O", 0.0198, 0.4136, 0.4368], ["O", 0.463, 0.3861, 0.3493], ["O", 0.8425, 0.8896, 0.247], ["Y", 0.73, 0.9668, 0.4488], ["Si", 0.0561, 0.5131, 0.4907], ["O", 0.1714, 0.4891, 0.5216], ["O", 0.1471, 0.3352, 0.7319], ["O", 0.8847, 0.5023, 0.658], ["Y", 0.9311, 0.9824, 0.5655], ["Y", 0.8982, 0.8644, 0.781], ["O", 0.3212, 0.5655, 0.3214], ["Y", 0.7704, 0.26, 0.461], ["O", 0.4852, 0.6258, 0.6234], ["O", 0.3116, 0.9793, 0.4849], ["O", 0.0846, 0.9556, 0.5043], ["Y", 0.5984, 0.1453, 0.3348], ["Y", 0.4915, 0.3439, 0.4734], ["Y", 0.4855, 0.0232, 0.556], ["Y", 0.7878, 0.3278, 0.8357], ["O", 0.3533, 0.1318, 0.7237], ["O", 0.1136, 0.6755, 0.2851], ["Y", 0.7617, 0.6628, 0.4979], ["O", 0.6001, 0.9583, 0.6205], ["O", 0.304, 0.8635, 0.7515], ["O", 0.5133, 0.7582, 0.4418], ["O", 0.4165, 0.7101, 0.7198], ["Si", 0.5127, 0.3513, 0.289], ["Y", 0.7575, 0.4283, 0.5797], ["O", 0.4178, 0.4361, 0.7371], ["Si", 0.9876, 0.9206, 0.2683], ["O", 0.8227, 0.6195, 0.2294], ["O", 0.9139, 0.5219, 0.3584], ["O", 0.98, 0.5085, 0.8399], ["O", 0.7107, 0.0883, 0.2712], ["O", 0.7807, 0.8572, 0.5054], ["O", 0.4673, 0.2291, 0.549], ["O", 0.5382, 0.5231, 0.5392], ["Y", 0.0652, 0.7295, 0.3783], ["O", 0.8914, 0.6633, 0.5651], ["O", 0.3365, 0.4603, 0.4519], ["O", 0.0229, 0.8213, 0.846], ["O", 0.175, 0.9652, 0.3943], ["O", 0.0732, 0.872, 0.2293], ["Y", 0.2775, 0.16, 0.5903], ["O", 0.7773, 0.958, 0.7447], ["O", 0.3122, 0.9843, 0.6071], ["Si", 0.83, 0.7916, 0.3641], ["O", 0.8669, 0.719, 0.4144], ["O", 0.1025, 0.467, 0.6379], ["O", 0.451, 0.9404, 0.3493], ["Si", 0.3809, 0.7795, 0.7714], ["O", 0.7339, 0.6905, 0.7259], ["Y", 0.1412, 0.8078, 0.5551], ["Y", 0.8871, 0.7242, 0.6526], ["Y", 0.1325, 0.2862, 0.4637], ["O", 0.6316, 0.4926, 0.6351], ["O", 0.802, 0.175, 0.8935], ["Y", 0.5193, 0.1066, 0.755], ["Y", 0.3943, 0.8658, 0.4365], ["O", 0.7913, 0.8358, 0.6254], ["O", 0.0147, 0.7807, 0.7321], ["Y", 0.6571, 0.6776, 0.2439], ["O", 0.6675, 0.3709, 0.2975], ["O", 0.6903, 0.673, 0.3355], ["Y", 0.9049, 0.1361, 0.3185], ["O", 0.5744, 0.1382, 0.845], ["Y", 0.4021, 0.6305, 0.5174], ["O", 0.8132, 0.8983, 0.8544], ["Si", 0.5065, 0.4994, 0.6051], ["O", 0.0816, 0.6623, 0.4793], ["O", 0.5382, 0.7867, 0.2597], ["O", 0.0892, 0.5607, 0.7317], ["O", 0.4113, 0.1882, 0.289], ["O", 0.1183, 0.7126, 0.6398], ["O", 0.3615, 0.7968, 0.5293], ["O", 0.2363, 0.6988, 0.3856], ["O", 0.8688, 0.1307, 0.6317], ["O", 0.6493, 0.3311, 0.7731], ["O", 0.8988, 0.1598, 0.497], ["O", 0.6899, 0.1437, 0.6989], ["Y", 0.0006, 0.3039, 0.5766], ["O", 0.0724, 0.0751, 0.2894], ["Y", 0.2449, 0.1718, 0.3474], ["Y", 0.4698, 0.5811, 0.3835], ["O", 0.7205, 0.4326, 0.4899], ["O", 0.1197, 0.2047, 0.5575], ["Y", 0.7267, 0.0049, 0.8292], ["O", 0.3605, 0.3712, 0.622], ["O", 0.1089, 0.2592, 0.3719], ["O", 0.5974, 0.0451, 0.4767], ["O", 0.5206, 0.9029, 0.7951], ["O", 0.2651, 0.1816, 0.4494], ["O", 0.6027, 0.2673, 0.4082], ["Y", 0.2015, 0.9269, 0.6887], ["O", 0.0608, 0.0626, 0.7462], ["Y", 0.0947, 0.7067, 0.7989], ["Si", 0.2047, 0.0176, 0.4585], ["Y", 0.9073, 0.4945, 0.27], ["O", 0.9263, 0.4223, 0.5318], ["O", 0.8978, 0.2456, 0.7922], ["Y", 0.6152, 0.4734, 0.7284], ["Y", 0.3379, 0.7551, 0.3], ["O", 0.9572, 0.8202, 0.323], ["O", 0.5218, 0.4587, 0.2441], ["Si", 0.7133, 0.111, 0.6363], ["Y", 0.7119, 0.4815, 0.3815], ["Y", 0.1171, 0.4638, 0.3527], ["O", 0.7733, 0.1486, 0.3835], ["Y", 0.6368, 0.8117, 0.6806], ["O", 0.7085, 0.2103, 0.5885], ["O", 0.9713, 0.3467, 0.2892], ["Si", 0.0463, 0.5601, 0.6673], ["O", 0.829, 0.929, 0.3754], ["Y", 0.2557, 0.2373, 0.7667], ["O", 0.6057, 0.5468, 0.4355], ["H", 0.7148, 0.0976, 0.2315], ["H", 0.0949, 0.8079, 0.2477], ["H", 0.9026, 0.7006, 0.2171], ["H", 0.6031, 0.883, 0.2623], ["H", 0.5333, 0.0709, 0.8734], ["H", 0.893, 0.1961, 0.9019], ["H", 0.2345, 0.3254, 0.8811], ["H", 0.9925, 0.8357, 0.8811]]}, "definitions": "The barrier for holes is the channel's valence edge less the insulator's, and that for electrons is the insulator's conduction edge less the channel's. By our own rule, the glass's valence edge passes over one filled level for every 20 anions, which in oxides usually puts it 0.2 to 0.7 eV under the highest, and with nitrogen can put it further. Its conduction edge passes over up to as many empty levels that are spread over fewer than ten atoms.", "run_times": ["r²SCAN and HSE06 on the channel in our DFT code, 2 runs (3 to 12 atoms): 10 to 58 s each on 16 vCPUs (AMD EPYC).", "melt, quench and vibrations of the glass with PET-MAD, 6 runs (104 atoms): 2,905 to 3,006 s each on 4 vCPUs (AMD EPYC).", "r²SCAN relaxation of the glass in our DFT code, 6 runs (104 atoms): 149 to 583 s each on 16 vCPUs (AMD EPYC, Intel Xeon).", "levels of the glass in our DFT code, once with HSE06 and twice with dielectric-dependent PBE0, 6 runs (104 atoms): 224 to 432 s each on 16 vCPUs (AMD EPYC, Intel Xeon).", "melt and quench of the film with PET-MAD, 16 runs (129 atoms): 1,687 to 2,812 s each on 4 vCPUs (AMD EPYC).", "relaxation of the sheet on the film with PET-MAD and D3, 16 runs (165 atoms): 258 to 658 s each on 4 vCPUs (AMD EPYC, Intel Xeon).", "r²SCAN+rVV10 relaxation of the stack in our DFT code, 16 runs (165 atoms): 58 to 245 s each on 16 vCPUs (AMD EPYC, Intel Xeon)."]}